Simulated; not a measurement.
{"formula": "CsPbCo2Br8", "space_group": "R-3", "property": "Bader charges", "method": {"name": "r²SCAN+U+rVV10 (U = 2.3 eV on Co), with Bader's analysis of the density", "program": "our DFT code", "known_error": "In our tests on over 100 crystals, our DFT code's and VASP's mean charges of an element differed by 0.01 e in the median, and by about 0.3 e at most, in perchlorates, where our DFT code's match a calculation with all the electrons."}, "notes": ["A Bader charge is not an oxidation state: in a salt it's usually smaller, and in an alloy it also counts how the atoms share the space.", "Our own script averages the atoms' charges, and gives any maximum of the density on a bond between two like atoms of a non-metal or metalloid to those atoms.", "Electrons between the atoms, as in an electride, count as an atom's unless the density has a maximum there.", "The values leave out spin–orbit coupling.", "The remaining notes are on the crystal's structure and ground state.", "r²SCAN+U+rVV10 can choose the wrong magnetic order, or give one to a crystal that really has none."], "caution": "The crystal's structure or ground state is in some doubt; see the notes after the results.", "structure": {"cell": {"a": 6.788, "c": 29.12}, "sites": [["Cs", "3a", 0, 0, 0], ["Pb", "3b", 0, 0, 0.5], ["Co", "6c", 0, 0, 0.2504], ["Br", "6c", 0, 0, 0.3312], ["Br", "18f", -0.0157, 0.3416, 0.4425]], "relaxed_in": "r²SCAN+U+rVV10 (U = 2.3 eV on Co)", "starting_structure": "a calculated one from the Alexandria database"}, "values": {"mean_charges_e": {"Cs": 0.87, "Pb": 1.28, "Co": 1.08, "Br": -0.54}, "mean_basin_volumes_Å3": {"Cs": 39.0, "Pb": 22.8, "Co": 13.9, "Br": 37.2}}, "ground_state": {"method": "r²SCAN+U+rVV10", "program": "our DFT code", "energy_above_hull_meV_per_atom": 85, "magnetic_order": "ferromagnetic", "kind_of_order_is_decided_in_this_method": false}, "notes_on_the_results": {"notes": ["The remaining notes are on the crystal's structure and ground state.", "The magnetic order is undecided, since the lowest states are too close to rank with confidence.", "The ground state's Fermi level lies about 0.2 eV below a gap of about 2.5 eV, with 1 hole between them for every 12 atoms.", "The crystal comes out as a metal with its U, which suits insulators: a U favours moments, and an order of charges or orbitals that would open a gap can be missed."]}, "run_times": {"this_property": ["Our DFT code, r²SCAN+U+rVV10 single point with Bader charges (12 atoms, 256 k-points, spin-polarised): 2.3 min on 16 vCPUs (Intel Xeon)."]}}